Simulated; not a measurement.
{"formula": "RbMgBO3", "space_group": "P2_13", "property": "elastic stiffness", "method": {"name": "r²SCAN, from the stresses under strains of about 1% with the atoms relaxed, at 0 K", "program": "dft", "known_error": "In our tests of r²SCAN on semiconductors and insulators without moments, the bulk modulus was typically 6% from the measured one (167 crystals), and the shear modulus 4%, mostly too high (57)."}, "notes": ["The constants are the independent ones, in Voigt's notation.", "The first three moduli are a polycrystal's, as Hill's means of Reuss's and Voigt's bounds, and they give the sound speeds and the Debye temperature. The hydrostatic bulk modulus is a single crystal's, in the limit of zero pressure. The minimum conductivity is Cahill's estimate of what vibrations alone would carry in the same solid fully disordered, at high temperature, and isn't the crystal's.", "An elastically stable crystal can still have unstable vibrations.", "The remaining notes are on the crystal's structure and ground state.", "The gap in r²SCAN is typically 20 to 30% too narrow, by our tests."], "structure": {"cell": {"a": 6.936}, "sites": [["Rb", "4a", 0.1079, 0.1079, 0.1079], ["Mg", "4a", 0.39, 0.39, 0.39], ["B", "4a", 0.8531, 0.8531, 0.8531], ["O", "12b", 0.0002, 0.347, 0.7797]], "relaxed_in": "r²SCAN", "starting_structure": "a calculated one from the Materials Project"}, "values": {"bulk_modulus_GPa": 61.9, "shear_modulus_GPa": 27.3, "young_modulus_GPa": 71.5, "poisson_ratio": 0.31, "elastically_stable": true, "elastic_constants_GPa": {"C11": 92.9, "C12": 46.4, "C44": 30.5}, "density_g_per_cm3": 3.36, "hydrostatic_bulk_modulus_GPa": 61.9, "bulk_modulus_bounds_GPa": [61.9, 61.9], "shear_modulus_bounds_GPa": [27.1, 27.6], "universal_anisotropy_index": 0.1, "bulk_over_shear_modulus": 2.26, "young_moduli_along_x_y_z_GPa": [62.0, 62.0, 62.0], "linear_compressibilities_along_x_y_z_per_TPa": [5.39, 5.39, 5.39], "longitudinal_sound_speed_km_per_s": 5.41, "transverse_sound_speed_km_per_s": 2.85, "mean_sound_speed_km_per_s": 3.19, "debye_temperature_K": 395, "minimum_lattice_thermal_conductivity_W_per_m_K": 1.1}, "ground_state": {"method": "r²SCAN", "program": "dft", "energy_above_hull_meV_per_atom": 0, "magnetic_order": "none"}, "run_times": {"this_property": ["r²SCAN relaxation in a fixed cell for the elastic constants, 3 runs (24 atoms, 54 k-points): from 8 s (3 steps) to 31 s (5 steps) on 16 vCPUs (AMD EPYC), summing to 69 s."]}}